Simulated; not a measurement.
{"formula": "BaGa2Si2O8", "space_group": "C2/c", "property": "the electronic and static permittivities, Born charges and optical vibrations at Γ", "method": {"name": "the dielectric response, starting from the crystal as relaxed in PBEsol", "program": "our DFT code", "run_in": "PBEsol", "as_run": ["Our DFT code calculated the response to a field and the vibrations at Γ by perturbation theory in PBEsol, for the relaxed crystal."], "by_quantity": ["birefringence: PBEsol, of the electrons alone, at long wavelengths; in size", "refractive index: PBEsol, of the electrons alone, at long wavelengths"], "in_general": "Perturbation theory gives the electronic permittivity and, except in most magnets, the Born charges. Where it can't take the ground state's functional, another stands in. Harmonic vibrations give the ions' part. Against measurements, r²SCAN's electronic permittivity was typically 5% off (HSE06's 2%), at worst 31% high or 66% low, and the top frequency 3%. Across 120 crystals, r²SCAN's static permittivity was typically 4% off below 20, and 21% above. Our DFT code gives the electrons' response and force constants. A repeat uses VASP. Our own scripts take slopes where runs give only forces or Berry phases, impose symmetry and sum rules, find the modes, and apply Gonze and Lee's formulas."}, "notes": ["Our DFT code calculated the response to a field and the vibrations at Γ by perturbation theory in PBEsol, for the relaxed crystal."], "structure": {"cell": {"a": 13.488, "b": 13.245, "c": 8.729, "beta": 100.8}, "sites": [["Ba", "8f", 0.1862, 0.2507, 0.2129], ["Ga", "8f", 0.0764, 0.1243, 0.5325], ["Ga", "8f", 0.1299, 0.4333, 0.8852], ["Si", "8f", 0.0771, 0.3618, 0.5187], ["Si", "8f", 0.1443, 0.072, 0.9043], ["O", "8f", 0.0449, 0.3672, 0.9932], ["O", "8f", 0.0607, 0.1195, 0.9983], ["O", "8f", 0.1075, 0.2494, 0.4633], ["O", "8f", 0.1168, 0.4311, 0.3872], ["O", "8f", 0.135, 0.05, 0.3968], ["O", "8f", 0.1391, 0.3813, 0.6949], ["O", "8f", 0.1438, 0.1211, 0.7333], ["O", "8f", 0.2502, 0.1182, 0.0045]], "relaxed_in": "PBEsol", "starting_structure": "a measured one from the Crystallography Open Database"}, "values": {"electronic_permittivity": 2.89, "static_permittivity": 8.5, "refractive_index": 1.699, "birefringence": 0.017, "lowest_optical_vibration_at_Γ_in_cm⁻¹": 42, "highest_vibration_at_Γ_without_the_longitudinal_shift_in_cm⁻¹": 1050, "highest_vibration_at_Γ_with_the_longitudinal_shift_in_cm⁻¹": 1068}, "notes_on_the_results": {"notes": ["Electronic permittivity ε∞, with the ions held: 2.89 along b, and from 2.86 to 2.91 in the plane of a and c, with a mean of 2.89. Well below the gap and above the vibrations, the mean gives a refractive index of 1.699, and the birefringence is 0.017.", "Born charges in e, as means over directions, with their range over an element's sites: Ba +2.73, Ga +2.75 to +2.77, Si +3.06 to +3.11, O −1.91 to −1.69.", "Static permittivity, with the ions free and the cell held: 8.30 along b, and from 6.69 to 10.5 in the plane of a and c, with a mean of 8.51. Of the 5.62 that the ions add to the mean, 1.23 comes from the vibration at 62 cm⁻¹ (kinetic energy 56% Ba, 25% O and 13% Ga) and 0.57 from that at 97 cm⁻¹ (56% Ba, 27% O and 13% Ga). The lowest vibration that adds 0.1 or more is at 42 cm⁻¹ (56% Ba, 22% O and 15% Ga), and adds 0.21. The polar vibrations' mean frequency, weighted by what each adds and taken over inverse squares, is 94 cm⁻¹.", "Optical vibrations at Γ, without the longitudinal shift, run from 42 to 1050 cm⁻¹, and number 153. The lowest one's kinetic energy is 56% Ba, 22% O and 15% Ga, and the highest one's 67% O and 33% Si. With the field that a long polar wave brings, the highest frequency in any direction is 1068 cm⁻¹."]}, "run_times": {"this_calculation": ["Our DFT code, PBEsol DFPT Γ-point phonons, permittivity and Born charges with their ground state (52 atoms, 18 k-points, 18-point k-mesh for the density and further k-points of its own for the field's response): 5.5 min on 16 vCPUs (Intel Xeon)."]}}